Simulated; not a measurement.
{"formula": "LaAl3Br12", "space_group": "P3_121", "property": "orbital make-up of the electronic states", "method": {"name": "r²SCAN+rVV10, with Löwdin's projections of the states", "program": "our DFT code", "known_error": "In our tests on 61 crystals, our DFT code and VASP agreed within 0.05 eV on a centre and 1 point on a share nine times in ten, but another choice of orbitals often changes a share by 10 to 60% of itself, and typically moves a centre by 0.1 eV, or by 0.3 for an early metal's d and 0.7 for a metal's p."}, "notes": ["Our DFT code projects the states on free atoms' orbitals, made orthogonal by Löwdin's method, and our own script averages over energy, so counts and shares are approximate.", "A shell's centre is the mean energy of the middle 80% of its filled states, over all its element's atoms, and its marks are the means around their 10% and 90% points. Its count includes its share of the bonds, so a formally empty shell has one too.", "Energies are from the valence-band top, and states are counted down to −12 eV, or −17 for La 5d, Al 3p and Br 4p. A shell may have gaps between its marks, so its centre is a mean and needn't be a level. Weight in a distant band can pull a mark far out, and the centre too.", "The shares of the highest filled and the lowest empty state are means over any states that are degenerate with them. Those within 0.3 eV can differ, since a flatter band nearby can outweigh that state.", "The rest of the states lies in shells that aren't named, such as most elements' outer s, or in no orbital, as between the atoms. Most metals' empty p shells aren't projected on, so their neighbours' counts and shares take in part of that weight.", "The d shell of La is wide enough to take in part of the neighbours' states, so its weight in the filled states can be too high.", "The f shell of La is empty in the free atom, so its count is mixed in from other states, and its weight in the filled states depends much on the projection.", "r²SCAN puts the empty f levels of La too low, so their share of the lowest empty states can be too high.", "These states are calculated without spin–orbit coupling, which would split Br 4p.", "The remaining notes are on the crystal's structure and ground state.", "The gap of a halide in r²SCAN+rVV10 is typically 25 to 35% too narrow, by our tests."], "values": {"filled_shells": {"La 5d": {"electrons_per_atom": 1.6, "centre_eV": null, "lower_mark_eV": null, "upper_mark_eV": -1.3}, "La 4f": {"electrons_per_atom": 0.2, "centre_eV": -1.61, "lower_mark_eV": -2.9, "upper_mark_eV": -0.6}, "Al 3p": {"electrons_per_atom": 1.5, "centre_eV": null, "lower_mark_eV": null, "upper_mark_eV": -1.7}, "Br 4p": {"electrons_per_atom": 5.3, "centre_eV": -1.7, "lower_mark_eV": -3.6, "upper_mark_eV": -0.2}}, "shares_within_0.3_eV_of_the_valence_band_top_percent": {"Br 4p": 98, "Al 3p": 1, "the rest": 1}, "shares_within_0.3_eV_of_the_conduction_band_bottom_percent": {"La 4f": 96, "La 5d": 1, "Br 4p": 1, "the rest": 1}, "shares_of_the_highest_filled_state_percent": {"Br 4p": 99, "the rest": 1}, "shares_of_the_lowest_empty_state_percent": {"La 4f": 91, "La 5d": 5, "Br 4p": 1, "the rest": 3}}, "structure": {"cell": {"a": 10.3, "c": 18.473}, "sites": [["La", "3a", 0.276, 0, "1/3"], ["Al", "3b", 0.8919, 0, "5/6"], ["Al", "6c", 0.3126, 0.6834, 0.6091], ["Br", "6c", 0.0314, 0.7807, 0.0645], ["Br", "6c", 0.0773, 0.876, 0.472], ["Br", "6c", 0.0809, 0.5111, 0.5527], ["Br", "6c", 0.1136, 0.4162, 0.9806], ["Br", "6c", 0.2146, 0.4958, 0.2036], ["Br", "6c", 0.2386, 0.6986, 0.3778]], "relaxed_in": "r²SCAN+rVV10", "starting_structure": "a calculated one from the Materials Project"}, "ground_state": {"method": "r²SCAN+rVV10", "program": "our DFT code", "energy_above_hull_meV_per_atom": 14, "magnetic_order": "none"}, "notes_on_the_results": {"notes": ["Part of La 5d lies far down, among the s bands, which pull its lower mark down to −12.9 eV, and can pull its centre too, which comes out at −3.35 eV, so neither is given as a value.", "Part of Al 3p lies far down, among the s bands, which pull its lower mark down to −14.4 eV, and can pull its centre too, which comes out at −6.53 eV, so neither is given as a value."]}, "run_times": {"this_property": ["Our DFT code, r²SCAN+rVV10 single point with density of states (48 atoms, 3×3×3 k-mesh, 147-point k-mesh for the density of states): 4.3 min on 16 vCPUs (AMD EPYC)."]}}